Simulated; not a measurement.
{"material": "perovskite KNbO₃, as a (001) film at +1% biaxial strain", "wanted": "its permittivity, soft modes and gap, as a capacitor's dielectric", "series": ["perovskite KMO₃, as a (001) film at +1% biaxial strain: M changes", "perovskite KNbO₃, as a (001) film under biaxial strain: the strain changes"], "method": "Plane-wave PAW DFT in VASP 6.6.1 (a patched build, r10), at 0 K and without spin, in a neutral periodic cell, K₄Nb₄O₁₂. It has a cutoff of 600 eV, mostly the GW potentials, a correction for Pulay stress, and 16 k-points, moved a quarter of a step off Γ. The learned potential PET-MAD searched for distortions from 34 shaken starts, in 2 orientations, and PBEsol relaxed its lowest 3 minima and went on from the lowest. Each functional relaxed the atoms and the lattice itself, and went on downhill wherever a vibration at Γ was unstable, alone or with a strain, whose stiffness was taken from the learned potential. So only distortions with this cell's period were tried. The film is a bulk cell with no surfaces, which can stretch and shear out of its plane. Its strain is counted from the stress-free cell's lattice in the same functional, made cubic at its own volume, and is positive in tension. Force constants are by central differences: along all 57 directions in PBEsol, and along the soft and polar ones (13 in r²SCAN+rVV10 and 14 in the LDA) in the others, with PBEsol's between the rest. Optical permittivities and Born charges are by perturbation theory, which VASP doesn't have for meta-GGAs. So each permittivity that is labelled r²SCAN+rVV10 has that functional's structure and forces, but PBEsol's optical part and Born charges on that structure. For fields of 1 MV/cm, the atoms are relaxed at fixed strain under the field's forces on their zero-field Born charges, with the symmetry that the field leaves. Gaps are on a finer mesh through Γ. A hybrid's is for the r²SCAN+rVV10 structure, as PBEsol's gap there plus the hybrid's change from it on a coarse mesh. The dielectric-dependent hybrid is PBE0 with its share of exact exchange set to 1 over PBEsol's mean optical permittivity there. G₀W₀'s gap is likewise PBEsol's plus its change, from PBEsol's orbitals in the primitive cell, with full-frequency screening and the basis extrapolated from cutoffs of 250 and 400 eV.", "definitions": "Permittivities are relative and at fixed strain, for one domain with classical ions at 0 K, and have no part from moving walls, hopping defects or carriers. a, b and c are the conventional axes of the ideal perovskite structure, as this cell deforms them. Where it shears them, values along a, b and c are along the three perpendicular directions that lie nearest to them. A mean is a third of the trace. A numerical range is for every force constant being 0.1 eV/Å² stiffer or softer, and a permittivity is given as over a value where a direction that carries a dipole is too flat to resolve. The permittivity between two fields is the change in electric displacement over the change in field, each applied to the relaxed cell. An axis's soft mode is the lowest transverse vibration that gives at least a tenth of the ions' permittivity along it, or else the one that gives most. Where several give about a tenth, a slight change in the forces can change which that is. Even with no strain, a film's plane can split equal vibrations, and so their share. A negative frequency is an imaginary one. A polar distortion is one that allows a polarisation which the ions on their ideal sites wouldn't, and may be only a dopant's off-centring. Shifts are from the nearest ideal sites, less the anions' mean shift. Their polarisation has no part from the electrons, and includes that of the atoms that move around a dopant or vacancy, which isn't ferroelectricity. Space groups hold within 0.012 Å, and coordinations are Hoppe's effective ones. A cell's framework is the bonds of the cations on Nb's sites, up to 1.3 times each one's mean length. The cell counts as its phase while it keeps most of the ideal framework's bonds, gains few others, and keeps roughly its shape, so it may be tilted, distorted, or rebuilt around a dopant.", "known_errors": ["Against measurements, where the first method is judged by marks that were set beforehand. In these checks alone, a cell with any polar distortion counts as having a 1/ε of 0, since none of the measured crystals is ferroelectric.", "1/ε of titanates and KTaO₃ at room temperature, in r²SCAN+rVV10, PBEsol and the LDA: 5 values are off by a mean 46%, 61% and 32%, or with signs −43%, −61% and −12% (mark 20%). That misses. Scored again afterwards, with each polar cell's own permittivity: 5 values are off by a mean 36%, 42% and 32%, or with signs −33%, −41% and −12%.", "1/ε of rutile, titanates and BaZrO₃ under 50 K, in r²SCAN+rVV10, PBEsol and the LDA: 6 values are off by a mean 32%, 49% and 31%, or with signs −27%, −49% and −2.7% (mark 20%). That misses.", "1/ε between undoped oxides or their axes, in r²SCAN+rVV10, PBEsol and the LDA: 20 changes are off by 23%, 24% and 26% of their mean size (mark 50%); the sign is right in 20, 20 and 20 of 20 (mark 80%). That passes. Scored again afterwards, with each polar cell's own permittivity: 20 changes are off by 24%, 26% and 26% of their mean size; the sign is right in 20, 19 and 20 of 20.", "Whether a crystal, alloy or strained film is ferroelectric when cold, in r²SCAN+rVV10, PBEsol and the LDA: it's right in 17, 15 and 17 of 19 (mark 80%). That passes.", "Anatase's soft mode under strain, with no measurement on strained rutile, in r²SCAN+rVV10, PBEsol and the LDA: 3 changes are off by 113%, 121% and 62% of their mean size (mark 50%); the sign is right in 3, 3 and 3 of 3 (mark 100%). That misses.", "SrTiO₃'s permittivity between ±1 MV/cm at room temperature, from a fit that is probably extrapolated, and which of two directions in rutile a field lowers more, in r²SCAN+rVV10, PBEsol and the LDA: 1 value is off by 39%, 54% and 17%, or with signs 39%, 54% and 17% (mark 30%); the sign is right in 1, 1 and 1 of 1 (mark 100%). That misses.", "Undoped oxides' soft modes at room temperature, in r²SCAN+rVV10, PBEsol and the LDA: 11 values are off by a mean 17%, 27% and 15%, or with signs −14%, −27% and −9% (mark 15%). That misses.", "Lattice constants from rutile to RuO₂, IrO₂ and SnO₂, in r²SCAN+rVV10, PBEsol and the LDA: 6 changes are off by 10%, 17% and 16% of their mean size (mark 20%); the sign is right in 6, 6 and 6 of 6 (mark 100%). That passes.", "Undoped oxides' lattice constants at room temperature, in r²SCAN+rVV10, PBEsol and the LDA: 12 values are off by a mean 0.2%, 0.3% and 1.2%, or with signs −0.2%, −0.3% and −1.2% (mark 0.5%). That passes.", "Undoped oxides' optical permittivity, which for the first method is PBEsol's on its structure, in r²SCAN+rVV10, PBEsol and the LDA: 7 values are off by a mean 15%, 16% and 15%, or with signs 15%, 16% and 15% (mark 10%). That misses.", "Undoped oxides' gaps, mostly optical ones, in HSE06, the dielectric-dependent hybrid, r²SCAN+rVV10, PBEsol and the LDA: 18 values are off by a mean 8%, 6%, 29%, 42% and 40%, or with signs −2.6%, 3.0%, −29%, −42% and −40% (mark 10%); 11 changes are off by 38%, 20%, 38%, 48% and 43% of their mean size (mark 50%); the sign is right in 10, 11, 10, 9 and 10 of 11 (mark 80%). That passes.", "A ferroelectric cell's permittivity is that of one frozen domain. So a dopant or strain that makes it more polar can lower it here, and yet raise it at room temperature, by bringing the Curie point nearer. No such permittivity has a check against measurements.", "A finer k-mesh moved a soft mode's force constant by up to 0.1 eV/Å² in rutile, anatase and SrTiO₃, which is about 3% of a permittivity of 100, and 30% of one of 1,000. Equivalent axes can differ by as much. Four cases were repeated whole on finer meshes, which moved their gaps by under 1%.", "In the first 63 repeats in Quantum ESPRESSO, with other potentials, PBEsol's 1/ε differed by a median 3%. Soft crystals differed more: KTaO₃'s permittivity was about 330 here and 2,500 there, and BaO's 109 and 75.", "The learned potential slightly favours polar forms. Of the first 135 cells that were searched again from another seed, two ended lower, by 1 and 4 meV per formula unit. "], "doubts": ["Some of these results are doubtful; see the notes after them."], "static_permittivity_normal_to_the_film": {"r²SCAN+rVV10": 449, "PBEsol": 380, "LDA": 198}, "static_permittivity_along_a_b_c": {"r²SCAN+rVV10": [24.9, 24.9, 449], "PBEsol": [26.5, 26.5, 380], "LDA": [36.6, 36.6, 198]}, "mean_static_permittivity": {"r²SCAN+rVV10": 166, "PBEsol": 144, "LDA": 90.2}, "principal_static_permittivities": {"r²SCAN+rVV10": [19.8, 30.0, 449], "PBEsol": [21.4, 31.6, 380], "LDA": [29.4, 43.7, 198]}, "optical_permittivity_along_a_b_c": {"PBEsol on the r²SCAN+rVV10 structure": [5.18, 5.18, 5.91], "PBEsol": [5.22, 5.22, 5.93], "LDA": [5.46, 5.46, 6.03]}, "normal to the film": {"static_permittivity's_numerical_range": {"r²SCAN+rVV10": [395, 520], "PBEsol": [341, 430], "LDA": [186, 210]}, "permittivity_between_fields_of_±1_MV_per_cm": {"r²SCAN+rVV10": 168, "PBEsol": 165, "LDA": 140}, "polarisation_gained_in_each_field_uC_per_cm2": {"r²SCAN+rVV10": [14.77, 14.77], "PBEsol": [14.56, 14.56], "LDA": [12.31, 12.31]}, "energy_stored_in_each_field_J_per_cm3": {"r²SCAN+rVV10": [5.05, 5.05], "PBEsol": [5.12, 5.12], "LDA": [5.14, 5.14]}}, "soft_mode_along_a_b_c_per_cm": {"r²SCAN+rVV10": [250, 250, 71], "PBEsol": [243, 243, 77], "LDA": [215, 215, 108]}, "its_share_of_the_ions'_permittivity": {"r²SCAN+rVV10": [0.31, 0.31, 0.98], "PBEsol": [0.22, 0.22, 0.98], "LDA": [0.45, 0.45, 0.96]}, "the_cell's_lowest_and_highest_optical_vibration_per_cm": {"PBEsol": [65, 883]}, "gap_eV": {"r²SCAN+rVV10": 2.45, "PBEsol": 2.0, "LDA": 1.87, "HSE06": 3.4, "dielectric-dependent hybrid": 3.6, "G₀W₀": 3.71}, "dielectric-dependent_hybrid's_share_of_exact_exchange": 0.184, "space_group": {"r²SCAN+rVV10": "Amm2, with a polar distortion", "PBEsol": "Amm2, with a polar distortion", "LDA": "Amm2, with a polar distortion"}, "a_b_c_A": {"r²SCAN+rVV10": [4.047, 4.047, 3.955], "PBEsol": [4.045, 4.045, 3.953], "LDA": [4.004, 4.004, 3.927]}, "angles_deg": {"r²SCAN+rVV10": [90.0, 90.0, 90.0], "PBEsol": [90.0, 90.0, 90.0], "LDA": [90.0, 90.0, 90.0]}, "volume_per_formula_unit_A3": {"r²SCAN+rVV10": 64.77, "PBEsol": 64.68, "LDA": 62.96}, "mean_polar_shift_of_Nb_along_a_b_c_A": {"r²SCAN+rVV10": [0.141, 0.141, 0.0], "PBEsol": [0.138, 0.138, 0.0], "LDA": [0.116, 0.116, 0.0]}, "polarisation_of_the_ions'_shifts_by_formal_charges_uC_per_cm2": {"r²SCAN+rVV10": 27.5, "PBEsol": 27.1, "LDA": 23.6}, "mean_angle_at_the_anions_that_join_octahedra_deg": {"r²SCAN+rVV10": 171.3, "PBEsol": 171.4, "LDA": 172.5}, "as_a_film": {"normal_along_a_b_c": [0.0, 0.0, 1.0], "mean_stress_in_the_plane_GPa": {"r²SCAN+rVV10": 1.0, "PBEsol": 1.0, "LDA": 2.1}, "energy_over_the_stress-free_cell_meV_per_formula_unit": {"r²SCAN+rVV10": 3.3, "PBEsol": 2.8, "LDA": 6.3}}, "what_explains_them_in_r²SCAN+rVV10": {"by_element": {"K": {"mean_bond_A": 2.832, "shortest_bond_A": 2.732, "coordination": 11.8, "largest_shift_A": 0.12, "mean_PBEsol_born_charge_along_a_b_c_e": [1.17, 1.17, 1.14]}, "Nb": {"mean_bond_A": 1.966, "shortest_bond_A": 1.877, "coordination": 5.3, "largest_shift_A": 0.2, "mean_PBEsol_born_charge_along_a_b_c_e": [7.35, 7.35, 8.86]}, "O": {"largest_shift_A": 0.02, "mean_PBEsol_born_charge_along_a_b_c_e": [-2.84, -2.84, -3.34]}}, "framework's_bonds": {"ideal": 24, "lost": 0, "new": 0}, "valence_edge": {"over_the_mean_potential_at_the_oxygen_cores_eV": 122.32, "elements'_shares": {"O": 1.0}}, "conduction_edge": {"over_the_mean_potential_at_the_oxygen_cores_eV": 124.77, "elements'_shares": {"Nb": 0.87, "O": 0.11}}}, "changes": {"from": "perovskite KNbO₃, as a (001) film at 0% biaxial strain", "1000 over the static permittivity normal to the film": {"r²SCAN+rVV10": -21.7, "PBEsol": -19.6, "LDA": -7.8, "methods_agree_on_the_sign": "yes"}, "1000 over the mean static permittivity": {"r²SCAN+rVV10": -17.7, "PBEsol": -15.0, "LDA": -1.6, "methods_agree_on_the_sign": "yes"}, "the permittivity between fields of ±1 MV/cm normal to the film": {"r²SCAN+rVV10": 123.6, "PBEsol": 116.4, "LDA": -126.0, "methods_agree_on_the_sign": "no"}, "the gap, in eV": {"r²SCAN+rVV10": -0.16, "PBEsol": -0.15, "LDA": -0.05, "HSE06": -0.17, "dielectric-dependent hybrid": -0.13, "methods_agree_on_the_sign": "yes"}}, "r²SCAN+rVV10_structure": {"cell_A": [[4.047, 4.047, 0.0], [4.047, -4.047, 0.0], [0.0, 0.0, -7.909]], "fractional_positions": {"K": "0.0094 0.0000 0.5000; 0.0094 0.0000 0.0000; 0.5094 0.5000 0.5000; 0.5094 0.5000 0.0000", "Nb": "0.0237 0.5000 0.7500; 0.0237 0.5000 0.2500; 0.5237 0.0000 0.7500; 0.5237 0.0000 0.2500", "O": "0.9867 0.5000 0.5000; 0.9867 0.5000 0.0000; 0.2401 0.2535 0.7500; 0.4867 0.0000 0.5000; 0.2401 0.2535 0.2500; 0.4867 0.0000 0.0000; 0.2401 0.7465 0.7500; 0.2401 0.7465 0.2500; 0.7401 0.2465 0.7500; 0.7401 0.7535 0.7500; 0.7401 0.2465 0.2500; 0.7401 0.7535 0.2500"}}, "notes_on_the_results": {"doubts": ["The functionals differ more than twofold on the static permittivity normal to the film.", "In r²SCAN+rVV10, PBEsol and the LDA the cell is polar, so its permittivity may be a frozen ferroelectric's, and far from that at room temperature."]}, "run_times": ["a search with the learned potential PET-MAD, 2 runs (20 atoms): 62 to 110 s each on 16 vCPUs (AMD EPYC, Intel Xeon).", "PBEsol relaxation in VASP, 10 runs (20 atoms): 113 to 534 s each on 16 vCPUs (AMD EPYC, Intel Xeon).", "PBEsol forces on displaced atoms in VASP, 3 runs (20 atoms): 677 to 1,011 s each on 16 vCPUs (AMD EPYC).", "r²SCAN+rVV10 relaxation in VASP, 3 runs (20 atoms): 698 to 1,376 s each on 16 vCPUs (AMD EPYC, Intel Xeon).", "PBEsol permittivity and Born charges by perturbation theory in VASP, 4 runs (20 atoms): 588 to 769 s each on 16 vCPUs (AMD EPYC).", "r²SCAN+rVV10 forces on displaced atoms in VASP, 4 runs (20 atoms): 738 to 906 s each on 16 vCPUs (AMD EPYC, Intel Xeon).", "r²SCAN+rVV10 relaxation under constant forces in VASP, 4 runs (20 atoms): 728 to 1,394 s each on 16 vCPUs (AMD EPYC, Intel Xeon).", "PBEsol relaxation under constant forces in VASP, 3 runs (20 atoms): 197 to 340 s each on 16 vCPUs (AMD EPYC).", "LDA relaxation in VASP, 4 runs (20 atoms): 210 to 500 s each on 16 vCPUs (AMD EPYC, Intel Xeon).", "LDA forces on displaced atoms in VASP, 3 runs (20 atoms): 194 to 559 s each on 16 vCPUs (AMD EPYC).", "LDA permittivity and Born charges by perturbation theory in VASP, 2 runs (20 atoms): 527 to 540 s each on 16 vCPUs (AMD EPYC).", "LDA relaxation under constant forces in VASP, 3 runs (20 atoms): 204 to 483 s each on 16 vCPUs (AMD EPYC).", "r²SCAN+rVV10 levels on a fine mesh in VASP (20 atoms): 408 s on 16 vCPUs (AMD EPYC).", "PBEsol levels on a fine mesh in VASP, 3 runs (20 atoms): 246 to 310 s each on 16 vCPUs (AMD EPYC).", "LDA levels on a fine mesh in VASP (20 atoms): 102 s on 16 vCPUs (AMD EPYC).", "HSE06 single point in VASP, 2 runs (20 atoms): 338 to 438 s each on 32 vCPUs (AMD EPYC).", "dielectric-dependent hybrid single point in VASP (20 atoms): 447 s on 32 vCPUs (AMD EPYC).", "PBEsol levels corrected by G₀W₀ in VASP (5 atoms): 1,006 s on 32 vCPUs (Intel Xeon)."]}